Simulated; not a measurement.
{"formula": "AgPS", "space_group": "Pnma", "property": "Seebeck coefficient against doping and temperature", "of": {"carriers": "holes"}, "method": {"name": "Boltzmann equation at a constant relaxation time, on r²SCAN's bands with spin–orbit coupling", "program": "The DFT code and BoltzTraP2 26.3.1", "known_error": "In our tests on 18 doped crystals with gaps under 1 eV in r²SCAN, it missed 76 measured coefficients by 24 μV/K in the median, and nine in ten by under 100. Our checks add no k-points between the lines that a note describes, so a value can occasionally be off by several times what they show, above all where many bands cross near an edge, as in a supercell."}, "notes": ["Each mass is that of one parabolic band with as many holes and the same conductivity or Seebeck coefficient. Those are of the holes alone, and count the undoped crystal's own among them.", "The values without an axis are for grains of all orientations side by side.", "While one sign of carrier conducts, the coefficient depends on how the relaxation time changes with energy, and not on its length. The second set of values has scattering in proportion to the density of states, which in doped crystals missed measurements by more, nearly always falling short, and sometimes had the wrong sign.", "The highest power factor is sought among the dopings of 10¹⁷ to 10²¹ per cm³ that give the coefficient the carriers' own sign, and leave the Fermi level within 0.5 eV of the gap.", "Doping only moves the Fermi level in the static crystal's bands, which is crude at 10²¹ per cm³. Phonon drag and polarons are left out, and whether the crystal can be so doped or so heated isn't calculated.", "The remaining notes are on the crystal's structure and ground state.", "r²SCAN puts Cu's and Ag's filled d levels too high, so such a compound's gap is typically 0.6 to 1.1 eV too narrow, and can close."], "caution": "Some of these results are doubtful; see the notes after them.", "values": {"net_doping_per_cm3": [1e+18, 1e+19, 1e+20, 1e+21], "seebeck_coefficient_microvolt_per_K": {"300 K": [417, 227, 81, 27], "600 K": [-1, 254, 146, 52], "900 K": [-72, 16, 180, 76]}, "seebeck_coefficient_with_scattering_by_density_of_states_microvolt_per_K": {"300 K": [365, 177, 43, -5], "600 K": [240, 243, 90, -4], "900 K": [105, 143, 123, 4]}, "seebeck_coefficient_by_axis_microvolt_per_K": {"a": {"300 K": [426, 236, 89, 16], "600 K": [365, 321, 156, 42], "900 K": [302, 299, 202, 76]}, "b": {"300 K": [415, 226, 80, 30], "600 K": [-59, 237, 146, 56], "900 K": [-121, -33, 176, 76]}, "c": {"300 K": [420, 229, 80, 18], "600 K": [244, 296, 143, 39], "900 K": [181, 216, 186, 72]}}, "conductivity_over_relaxation_time_1e18_per_ohm_m_s": {"300 K": [0.07, 0.68, 5.8, 37], "600 K": [0.35, 0.68, 5.4, 36], "900 K": [1.8, 1.8, 5.1, 34]}, "conductivity_over_relaxation_time_by_axis_1e18_per_ohm_m_s": {"a": {"300 K": [0.022, 0.22, 2.0, 14], "600 K": [0.073, 0.22, 2.0, 13], "900 K": [0.33, 0.42, 1.8, 12]}, "b": {"300 K": [0.16, 1.6, 13, 85], "600 K": [0.87, 1.6, 12, 83], "900 K": [4.6, 4.5, 12, 78]}, "c": {"300 K": [0.027, 0.27, 2.3, 12], "600 K": [0.096, 0.26, 2.1, 12], "900 K": [0.41, 0.49, 1.9, 11]}}, "undoped_seebeck_coefficient_microvolt_per_K": {"300 K": -38, "600 K": -73, "900 K": -81}, "undoped_seebeck_coefficient_with_scattering_by_density_of_states_microvolt_per_K": {"300 K": 496, "600 K": 216, "900 K": 100}, "undoped_seebeck_coefficient_by_axis_microvolt_per_K": {"a": {"300 K": 534, "600 K": 357, "900 K": 301}, "b": {"300 K": -118, "600 K": -132, "900 K": -131}, "c": {"300 K": 303, "600 K": 204, "900 K": 176}}, "undoped_conductivity_over_relaxation_time_1e18_per_ohm_m_s": {"300 K": 0.0044, "600 K": 0.34, "900 K": 1.8}, "undoped_conductivity_over_relaxation_time_by_axis_1e18_per_ohm_m_s": {"a": {"300 K": 0.00082, "600 K": 0.063, "900 K": 0.32}, "b": {"300 K": 0.011, "600 K": 0.87, "900 K": 4.6}, "c": {"300 K": 0.0012, "600 K": 0.087, "900 K": 0.41}}, "undoped_carriers_of_each_sign_per_cm3": {"300 K": 3.3e+16, "600 K": 2.8e+18, "900 K": 1.6e+19}, "fermi_level_below_the_valence_band_top_eV": {"300 K": [-0.06, 0.01, 0.12, 0.43], "600 K": [-0.12, -0.06, 0.1, 0.42], "900 K": [-0.11, -0.09, 0.06, 0.4]}, "conductivity_mass_in_electron_masses": {"300 K": [0.4, 0.41, 0.48, 0.76], "600 K": [0.47, 0.47, 0.52, 0.79], "900 K": [0.53, 0.54, 0.57, 0.84]}, "seebeck_mass_in_electron_masses": {"300 K": [0.56, 0.56, 0.61, 0.9], "600 K": [null, 0.6, 0.64, 0.88], "900 K": [0.65, 0.66, 0.68, 0.88]}, "highest_power_factor_over_relaxation_time_1e10_W_per_m_K2_s": {"300 K": 4.3, "600 K": 12, "900 K": 22}, "doping_at_that_power_factor_per_cm3": {"300 K": 4e+19, "600 K": 1e+20, "900 K": 4e+20}, "seebeck_coefficient_at_that_power_factor_microvolt_per_K": {"300 K": 136, "600 K": 128, "900 K": 118}, "gap_of_these_bands_eV": 0.36}, "structure": {"cell": {"a": 11.992, "b": 3.541, "c": 5.878}, "sites": [["Ag", "4c", 0.1468, 0.25, 0.0913], ["P", "4c", 0.0013, 0.25, 0.3739], ["S", "4c", 0.3428, 0.25, 0.2666]], "relaxed_in": "r²SCAN", "starting_structure": "a calculated one from the Alexandria database"}, "ground_state": {"method": "r²SCAN", "program": "dft", "energy_above_hull_meV_per_atom": 35, "magnetic_order": "none"}, "notes_on_the_results": {"notes": ["The undoped crystal's own electrons and holes change the coefficient by 10 μV/K or more up to 10¹⁹ per cm³ at 600 K and up to 10²⁰ at 900 K, and the second set's often at heavier doping and lower temperature too. Those values, of which some even have their sign reversed, hang on the gap, and on giving electrons and holes the same relaxation time. r²SCAN usually makes a gap too narrow. HSE06 gives these bands a gap of 0.89 eV.", "The bands have a gap of 0.36 eV, against a gap of 0.36 eV without spin–orbit coupling.", "Within 0.3 eV of their top, the valence bands have maxima at Γ (one valley).", "The sums count the calculated bands' states within 1.2 eV of the band edges, with BoltzTraP2's limit on the Fermi function's argument (fd._FD_XMAX) set to 60. For the second set, our script finds the mean squared velocity at each energy in bins of 0.005 meV, on up to eight randomly shifted k-meshes.", "BoltzTraP2 interpolated the bands from 1,104 k-points that symmetry leaves distinct, and misses further points near the edges by about 1 meV. The crystal's lattice planes lie up to 12.0 Å apart, so each k-point near a band edge was put on a line of 16 across the zone, at right angles to those planes. As a check, the sums were repeated with lines of half as many, and with a Fourier series that is smoother from one line to the next, each time with other random shifts. That changes the given tables of Seebeck coefficients and conductivities by 5% or less, with a coefficient's size taken as at least 86 μV/K and at most 500. A Seebeck mass is also null where the coefficient is under 10 μV/K in size.", "The undoped values hang on the gap, and the coefficient above all on the assumption that electrons and holes have the same relaxation time. At 300, 600 and 900 K the two sets disagree even in its sign, so the bands alone don't settle it. At 300 K they hold only for a perfect crystal, since a real one's defects can outnumber so few carriers."]}, "run_times": {"this_property": ["r²SCAN+SOC single point with band energies, 7 runs (12 atoms, 80 k-points): from 20 s (bands at 42 k-points) to 1.7 min (bands at 192 k-points) on 16 vCPUs, summing to 6.8 min.", "BoltzTraP2, band interpolation and Boltzmann transport, 3 runs (12 atoms, 8 bands): from 43 s to 54 s (both of those: 1,104 irreducible k-points) on 4 vCPUs (Intel Xeon), summing to 2.5 min.", "BoltzTraP2, band interpolation and search for valleys (12 atoms, 8 bands, 534 irreducible k-points): 14 s on 4 vCPUs (AMD EPYC).", "Together these used 2.0 vCPU-hours."]}}